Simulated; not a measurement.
{"formula": "C21H28Cl6O3", "space_group": "P1", "property": "spin–orbit splittings at the band edges", "method": {"name": "r²SCAN with spin–orbit coupling", "program": "dft", "known_error": "In our tests on 11 semiconductors with no atom heavier than tellurium, r²SCAN's split-off energies were typically 5% under the measured ones (in Carrier and Wei, arXiv:cond-mat/0403409), while its gaps are usually too narrow, and its spin splittings have had only one test against measurement (Sakano et al., arXiv:1205.3005)."}, "notes": ["The bands, and so the gap, were made self-consistent with spin–orbit coupling, with no atom moved.", "Coordinates of k are in the reciprocal axes of the conventional cell.", "The remaining notes are on the crystal's structure and ground state.", "In a crystal of molecules, the gap in r²SCAN+rVV10 was typically 35 to 45% narrower than by G₀W₀ in our tests."], "values": {"r²SCAN_gap_without_the_coupling_eV": 2.92, "r²SCAN_gap_with_the_coupling_eV": 2.92, "valence_top_at": "Γ", "conduction_bottom_at": "near k = (0.02, 0.25, −0.54)", "valence_spin_splitting_meV": 0, "valence_spin_splitting_coefficient_α_eV_Å": "under 0.05", "conduction_spin_splitting_meV": 1}, "structure": {"cell": {"a": 6.197, "b": 9.194, "c": 11, "alpha": 104.93, "beta": 94.43, "gamma": 107.86}, "sites": [["C", "1a", 0, 0, 0], ["C", "1a", 0.0016, 0.9628, 0.2088], ["C", "1a", 0.0363, 0.1347, 0.6973], ["C", "1a", 0.0351, 0.5388, 0.8381], ["C", "1a", 0.0608, 0.6385, 0.3743], ["C", "1a", 0.1145, 0.0865, 0.8103], ["C", "1a", 0.1242, 0.2873, 0.5456], ["C", "1a", 0.171, 0.2873, 0.1477], ["C", "1a", 0.1942, 0.2416, 0.6482], ["C", "1a", 0.2145, 0.1313, 0.0875], ["C", "1a", 0.2477, 0.0526, 0.1919], ["C", "1a", 0.3383, 0.2079, 0.8943], ["C", "1a", 0.4081, 0.1593, 0.01], ["C", "1a", 0.4976, 0.4731, 0.558], ["C", "1a", 0.6232, 0.9568, 0.6846], ["C", "1a", 0.7151, 0.9078, 0.7948], ["C", "1a", 0.7352, 0.1222, 0.5371], ["C", "1a", 0.8046, 0.0738, 0.6398], ["C", "1a", 0.8379, 0.956, 0.0929], ["C", "1a", 0.8911, 0.2277, 0.4889], ["C", "1a", 0.916, 0.0441, 0.8856], ["H", "1a", 0.0237, 0.4151, 0.797], ["H", "1a", 0.0454, 0.2731, 0.2119], ["H", "1a", 0.0622, 0.5471, 0.4201], ["H", "1a", 0.0543, 0.896, 0.9615], ["H", "1a", 0.1086, 0.335, 0.0766], ["H", "1a", 0.1497, 0.9742, 0.773], ["H", "1a", 0.3311, 0.3788, 0.2031], ["H", "1a", 0.321, 0.3264, 0.9253], ["H", "1a", 0.3141, 0.2355, 0.3481], ["H", "1a", 0.3379, 0.9683, 0.1592], ["H", "1a", 0.3739, 0.2898, 0.6914], ["H", "1a", 0.4455, 0.0478, 0.9767], ["H", "1a", 0.4775, 0.2205, 0.8385], ["H", "1a", 0.4977, 0.5449, 0.6541], ["H", "1a", 0.4915, 0.0097, 0.7118], ["H", "1a", 0.5668, 0.2501, 0.0686], ["H", "1a", 0.5338, 0.8508, 0.6032], ["H", "1a", 0.5802, 0.5505, 0.5027], ["H", "1a", 0.5898, 0.3904, 0.5639], ["H", "1a", 0.5552, 0.0755, 0.4927], ["H", "1a", 0.5758, 0.8643, 0.8456], ["H", "1a", 0.6671, 0.2291, 0.3562], ["H", "1a", 0.7058, 0.8385, 0.0524], ["H", "1a", 0.7503, 0.0434, 0.1194], ["H", "1a", 0.7762, 0.8078, 0.7577], ["H", "1a", 0.8618, 0.149, 0.9188], ["H", "1a", 0.9642, 0.0245, 0.2992], ["H", "1a", 0.9878, 0.8432, 0.2127], ["O", "1a", 0.2672, 0.3895, 0.4913], ["O", "1a", 0.3886, 0.1605, 0.3094], ["O", "1a", 0.8345, 0.279, 0.3905], ["Cl", "1a", 0.0104, 0.7996, 0.4835], ["Cl", "1a", 0.0838, 0.6352, 0.7174], ["Cl", "1a", 0.2669, 0.6302, 0.9681], ["Cl", "1a", 0.3327, 0.7069, 0.3276], ["Cl", "1a", 0.774, 0.5416, 0.8913], ["Cl", "1a", 0.836, 0.5478, 0.2406]], "relaxed_in": "r²SCAN+rVV10", "starting_structure": "a measured one from the Crystallography Open Database"}, "ground_state": {"method": "r²SCAN+rVV10", "program": "dft", "energy_above_hull_meV_per_atom": 166, "magnetic_order": "none"}, "notes_on_the_results": {"notes": ["Without the coupling, neither edge is a threefold level that lies clear of the other bands, so no split-off energy is given.", "Spins at the valence edge: the band's two branches lie within 1 meV of each other. Near Γ they have no splitting that is linear in k, or one with a coefficient under 0.05 eV Å.", "Spins at the conduction edge: the band's two branches lie within 1 meV of each other. The edge lies 0.190 Å⁻¹ from the zone-boundary point k = (0, 0.5, −0.5), where time reversal makes them meet, and 1.4 meV lower than the band there. That is more than the splitting, so the edge has been moved by something else, and no linear coefficient describes it."]}, "run_times": {"this_property": ["r²SCAN single point, 2 runs (58 atoms): 18 s (24 k-points) and 24 s (72 k-points) on 16 vCPUs.", "r²SCAN single point with band energies, 2 runs (58 atoms, 24 k-points): 16 s (bands at 29 k-points) and 24 s (bands at 85 k-points) on 16 vCPUs (AMD EPYC).", "r²SCAN+SOC single point with band energies (58 atoms, 24 k-points, with a search for the band edges over many further k-points): 86 s on 16 vCPUs (AMD EPYC).", "Together these used 45 vCPU-minutes."]}}